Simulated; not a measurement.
{"formula": "CaMo0.75Mn0.25O3", "space_group": "Pnma", "property": "random alloy", "of": {"alloy": "CaMo1-xMnxO3", "x": 0.25}, "method": {"name": "r²SCAN+U (U = 2.7 eV on Mo and 1.7 eV on Mn) on a special quasirandom cell of 80 atoms, at 0 K and without the entropy of mixing; the gap is HSE06's without spin–orbit coupling, from that cell's highest filled level to its lowest empty one", "program": "The DFT code, and icet 4.0 for the arrangement", "known_error": "In our tests on 44 magnetic insulators of 3d metals, HSE06 missed the measured gap, mostly an edge of absorption, by 0.7 eV on average, and was usually too wide."}, "notes": ["The gap is that of one small arrangement, whose outermost levels may lie on a few atoms, so it can differ in a larger cell.", "In our tests two codes' mixing energies differed by up to 1.3 meV per atom, which here would be 0.03 eV in the interaction parameter.", "r²SCAN+U can choose the wrong magnetic order for an end member, or give one to a crystal that really has none.", "The cell holds only 4 Mn atoms, so it is a rough stand-in for a random alloy.", "The distances are means over each shared site's 6 nearest atoms.", "The formation energy is relative to fcc Ca, Mo's fitted energy, Mn's fitted energy and O₂'s fitted energy."], "caution": "Some of these results are doubtful; see the notes after them.", "structure": {"cell": {"a": 5.625, "b": 7.75, "c": 5.453}, "sites": [["Ca", "4c", 0.0536, 0.25, 0.4869], [{"Mo": 0.75, "Mn": 0.25}, "4a", 0, 0, 0], ["O", "4c", 0.4671, 0.25, 0.5956], ["O", "8d", 0.2072, 0.5501, 0.6948]], "relaxed_in": "r²SCAN+U", "starting_structure": "one between the relaxed CaMoO3 and CaMnO3, both begun in the structure of CaMoO3, which is a measured one from the Crystallography Open Database"}, "values": {"band_gap_eV": 0.96, "mixing_energy_meV_per_atom": -19.3, "interaction_parameter_eV_per_shared_site": -0.514, "formation_energy_eV_per_atom": -2.628, "net_spin_moment_μB_per_atom": null, "mean_sizes_of_spin_moments_in_atomic_spheres_μB": {"Mo": 0.72, "Mn": 3.64}, "density_g_per_cm3": 4.86, "volume_Å3_per_atom": 11.88, "volume_above_vegards_law_percent": 2.9, "mean_nearest_neighbour_distances_Å": {"Mo–O": 2.01, "Mn–O": 2.09}}, "ground_state": {"method": "r²SCAN+U", "program": "dft", "energy_above_hull_meV_per_atom": 16}, "notes_on_the_results": {"notes": ["Those differ slightly, which adds to the error of any difference between the runs, and can by itself fail a check.", "Among measured and predicted phases the hull is of CaMoO3 (P2_1/c), CaMn2O4 (Pbcm), Ca3MoO6 (R-3) and CaMoO4 (I4_1/a), and lies 35 meV per atom below the end members in this structure, from which the mixing energy is taken.", "The cell's spins were started in the antiferromagnetic order that was found for CaMoO3, with its ions' orbitals filled as in the end members. No other start was tried, so a lower state may exist, and a real alloy's spins may be disordered. The mixing energy is taken from each end member's own lowest state, which for CaMnO3 is antiferromagnetic.", "The cell's net moment of 0.05 μB per atom doesn't count as a value, since it depends on how this one arrangement shares the atoms between the two directions of spin.", "The structure is the supercell's average, in CaMoO3's symmetry, and the atoms lie up to 0.20 Å from its sites. A learned potential took the relaxation's first steps, and DFT finished it."]}, "run_times": {"this_property": ["r²SCAN+U single point, 17 runs (20 atoms): from 10 s (24 k-points, spin-polarised, light settings) to 81 s (192 k-points, spin-polarised) on 4 vCPUs, summing to 8.2 min.", "r²SCAN+U single point, 17 runs (spin-polarised): from 10 s (20 atoms, 90 k-points, light settings) to 39 s (40 atoms, 48 k-points, light settings) on 16 vCPUs (AMD EPYC), summing to 6.4 min.", "r²SCAN+U search for the lowest filling of the orbitals, 2 runs (20 atoms, 18 k-points, spin-polarised, light settings): 15 s to 10 min each on 4 vCPUs (AMD EPYC 9R45).", "r²SCAN+U relaxation, 2 runs (20 atoms, spin-polarised): 47 s (72 k-points, 9 steps) and 92 s (36 k-points, 15 steps) on 4 vCPUs.", "r²SCAN+U relaxation (20 atoms, 90 k-points, spin-polarised, 12 steps): 80 s on 16 vCPUs (AMD EPYC).", "r²SCAN+U relaxation (20 atoms, 90 k-points, spin-polarised, 7 steps): 5 s on one H100 GPU.", "r²SCAN+U single point with band energies, 4 runs (20 atoms, 180 k-points, spin-polarised): from 44 s (bands at 8 k-points) to 3.4 min (bands at 92 k-points) on 4 vCPUs, summing to 6.3 min.", "r²SCAN+U single point with band energies (20 atoms, 180 k-points, bands at 27 k-points, spin-polarised): 46 s on 16 vCPUs (Intel Xeon).", "r²SCAN+U single point with band energies (20 atoms, 180 k-points, bands at 15 k-points, spin-polarised): 3 s on one H100 GPU.", "The learned potential PET-OMat, first guess at the structure, which DFT may not use (20 atoms): 10 s on 4 vCPUs (AMD EPYC).", "r²SCAN+U single point, 6 runs (20 atoms): from 15 s (96 k-points, light settings) to 23 s (96 k-points, spin-polarised, light settings) on 4 vCPUs, summing to 2.0 min.", "r²SCAN+U single point, 21 runs (spin-polarised): from 7 s (20 atoms, 96 k-points, light settings) to 27 s (40 atoms, 4×4×4 k-mesh, light settings) on 16 vCPUs, summing to 6.0 min.", "r²SCAN+U relaxation, 4 runs (spin-polarised): from 13 s (20 atoms, 54 k-points, 5 steps) to 6.3 min (80 atoms, 12 k-points, 7 steps) on 16 vCPUs (AMD EPYC), summing to 7.2 min.", "r²SCAN+U single point with band energies, 5 runs (spin-polarised): from 14 s (20 atoms, 192 k-points, bands at 44 k-points) to 25 min (80 atoms, 48 k-points, bands at 119 k-points) on 16 vCPUs, summing to 27 min.", "The learned potential PET-OMat, relaxations of the shaken end members, with the choice of their supercell (80 atoms): 35 s on 4 vCPUs (AMD EPYC).", "icet and the learned potential PET-OMat, search for a special quasirandom structure, and its relaxation to start DFT from (80 atoms): 62 s on 4 vCPUs (AMD EPYC).", "r²SCAN+U relaxation, with its SCF unconverged (80 atoms, 12 k-points, spin-polarised): 11 min on 16 vCPUs (AMD EPYC).", "r²SCAN+U relaxation, unconverged (80 atoms, 12 k-points, spin-polarised, 6 steps): 70 min on 32 vCPUs (AMD EPYC).", "r²SCAN+U single point, with its SCF unconverged (80 atoms, 48 k-points, spin-polarised): 2.0 h on 16 vCPUs (Intel Xeon).", "r²SCAN+U single point (80 atoms, 48 k-points, spin-polarised): 61 min on 32 vCPUs (Intel Xeon).", "r²SCAN+U single point with band energies, with its SCF unconverged, 4 runs (80 atoms, 48 k-points, spin-polarised): from 70 min (bands at 29 k-points) to 2.2 h (bands at 119 k-points) on 16 vCPUs (AMD EPYC), summing to 6.4 h.", "r²SCAN+U single point with band energies, 2 runs (80 atoms, 48 k-points, spin-polarised): 88 min (bands at 29 k-points) and 94 min (bands at 119 k-points) on 32 vCPUs (Intel Xeon).", "HSE06 single point with band energies, 2 runs (80 atoms, 8 k-points, bands at 1 k-point, spin-polarised): 8.6 to 9.1 min each on 32 vCPUs (Intel Xeon).", "PBEsol+U single point, 2 runs (80 atoms, 4 k-points, spin-polarised): 17 to 42 s each on 16 vCPUs.", "PBEsol+U search for the lowest filling of the orbitals (80 atoms, 4 k-points, spin-polarised, light settings): 13 min on 16 vCPUs (Intel Xeon).", "Together these used 333 vCPU-hours and 9 s of an H100.", "Its runs, timed or not, include those on its pure end members."]}}